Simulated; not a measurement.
{"formula": "Mg4Te3S", "space_group": "Pmn2_1", "property": "point defect", "of": {"defect": "V on Mg's site", "site": ["Mg", "2a", 0, 0.8259, 0.4546]}, "method": {"name": "r²SCAN+rVV10 supercell at one k-point, searched from several starting structures in PBEsol, corrected for its size, and set against HSE06's band edges", "program": "VASP 6.6.1, with our DFT code for the band edges and the permittivity, and pydefect 0.10.1 for the correction", "known_error": "Twenty-nine levels of Ti to Cu, nearly all in tetrahedral semiconductors, were 0.2 eV from measured ones on average, but both in gaps of over 3.5 eV were 0.8 too high; formation energies were 0.5 eV off for Schottky and Frenkel pairs, nearly all in halides, and a like calculation of neutral oxygen vacancies was 0.8 eV off."}, "notes": ["Charges from +3 to −3 were calculated, in a supercell of 48 atoms whose images lie 10.5 Å apart. There, at one mean-value k-point, away from Γ, VASP relaxed 44 defect structures with PBEsol, and then, with r²SCAN+rVV10, the best at each charge that the defect held. A relaxation stops, often at its first step in the second functional, once it is predicted to gain under 4 meV more in the first or 8 meV in the second, and that gain is counted. One that runs out of steps may have up to 50 meV left. The size correction (after Kumagai and Oba) uses a static permittivity of 7.1 to 7.6 by axis. Of three sites it is on the one that is lowest at a charge of +3, by 0.03 and 0.09 eV in PBEsol. Its other charges were started only there, and on another site its levels may differ.", "Where V has a partly filled d or f shell, its levels are less sure, since r²SCAN misplaces such a shell.", "The remaining notes are on the crystal's structure and ground state.", "The gap in r²SCAN+rVV10 is typically 20 to 30% too narrow, by our tests.", "With spin–orbit coupling a gap in r²SCAN+rVV10 is usually too narrow, so it needn't be nearer the real one than the gap without."], "caution": "Some of these results are doubtful; see the notes after them.", "values": {"host_band_gap_eV": 3.34, "stable_charges": [1, 0, -1], "transition_levels": [{"charges": "+1/0", "above_valence_band_eV": 1.4, "below_conduction_band_eV": 1.94}, {"charges": "0/-1", "above_valence_band_eV": 3.2, "below_conduction_band_eV": 0.14}], "formation_energy_with_fermi_level_at_valence_band_top_eV": {"+3": 0.55, "+2": -0.05, "+1": -0.22, "0": 1.18, "-1": 4.38, "-2": 8.35}, "formation_energy_with_fermi_level_in_mid_gap_eV": 1.18, "growth_for_these_energies": {"favours_the_defect": "most", "chemical_potentials_from_elements_at_0_K_eV": {"V": 0.0, "Mg": -0.72}, "in_equilibrium_with": ["the phases into which the crystal would decompose, in its place", "solid MgS from the Materials Project", "solid VS from the Materials Project"]}, "unpaired_electrons": {"+1": 2, "0": 3, "-1": 4}, "capture_of_a_carrier": {"charge_before": 1, "captures": "electron", "zero_phonon_line_eV": 1.94, "relaxation_energy_eV": 0.39, "mean_phonon_energy_meV": 28, "huang_rhys_factor": 13.6, "classical_barrier_to_nonradiative_capture_eV": 1.56, "emission_peak_if_radiative_eV": 1.55, "emission_width_at_300_K_eV": 0.35}}, "structure": {"cell": {"a": 8.837, "b": 7.648, "c": 7.172}, "sites": [["Mg", "2a", 0, 0.1335, 0], ["Mg", "2a", 0, 0.8259, 0.4546], ["Mg", "4b", 0.2308, 0.6783, 0.0009], ["Te", "2a", 0, 0.1581, 0.6114], ["Te", "4b", 0.2481, 0.3301, 0.1127], ["S", "2a", 0, 0.8285, 0.1112]], "relaxed_in": "r²SCAN+rVV10", "starting_structure": "a calculated one from the Alexandria database"}, "ground_state": {"method": "r²SCAN+rVV10", "program": "our DFT code", "energy_above_hull_meV_per_atom": 28, "magnetic_order": "none"}, "notes_on_the_results": {"notes": ["Aligned by the mean electrostatic potential, HSE06's valence-band top lies 0.30 eV below r²SCAN+rVV10's, and its conduction-band bottom 0.01 eV below r²SCAN+rVV10's, whose gap is 3.05 eV with the supercell's settings. These values leave out spin–orbit coupling, which narrows the ground state's gap by 0.18 eV. Unless it is said below, a deep level stays put while those edges move, so its depth changes by that edge's shift.", "At a charge of +1, with two unpaired electrons and 91% of the atoms' spin on one V, it has 1 S at 2.37 Å and 3 Te at 2.68 Å, where Mg had 1 S at 2.46 Å and 3 Te at 2.77 Å. At a charge of 0, with three unpaired electrons and 96% of the atoms' spin on one V, it has 1 S at 2.43 Å and 3 Te at 2.78 Å, where Mg had 1 S at 2.46 Å and 3 Te at 2.77 Å. At a charge of −1, with four unpaired electrons and 95% of the atoms' spin on one V, it has 1 S at 2.43 Å and 3 Te at 2.82 to 2.86 Å, where Mg had 1 S at 2.46 Å and 3 Te at 2.77 Å, and lies 0.3 Å off the site.", "These energies put the crystal 28 meV per atom above its competing phases of other formulas, which is within the functional's error, so it is taken as level with them, which narrows the chemical potentials' range or fixes them.", "At a charge of +1 the defect can capture an electron from the conduction-band bottom, which frees 1.94 eV. The atoms then move, by 3.4 amu^½ Å in mass-weighted distance, and give 0.39 eV to phonons, so the emission peaks at 1.55 eV. Of that relaxation, 0.12 eV is the correction for the cell's size, mostly for the ions' polarisation beyond it. The motion and its forces are only those within the cell. By the forces that set off that motion, the phonons' mean energy is 28 meV, and so the Huang–Rhys factor is 14. That makes the band 0.25 eV wide at half its height in the cold, and 0.35 eV at 300 K. The two states' parabolas cross 1.6 eV up, which is the classical barrier to capture without light. Any error in HSE06's gap passes into these energies. Stiff modes rule the phonons' mean energy, so the Huang–Rhys factor is a lower bound. This isn't the light of a transition within V's own d or f shells, which wasn't calculated. In our tests in GaN, this method's emission peaks were 0.15 to 0.9 eV too low.", "With the Fermi level at the valence-band top, the formation energy is 12.41 eV at a charge of −3. By these runs that charge is never stable, and in a larger cell the defect may not keep it.", "With the Fermi level less than 0.22 eV above the valence-band top its energy is below zero, so it would form until it had pushed the Fermi level back.", "The size correction reaches 1.8 eV, so the energy at a charge of +3 is less sure. Only the nearest neighbours are listed, so longer bonds may be left out. HSE06 often makes so wide a gap too narrow, by a few tenths of an eV or, in the widest, by over 2 eV, so levels may lie further from one edge or both than is given, and one just inside the true gap may be missed. The edges' error also passes into the formation energies of charged states, and of those with a shallow or localised carrier.", "The remaining notes are on the crystal's structure and ground state.", "Learned potentials relaxed some other structures of this formula and put them higher, and DFT didn't calculate them, so one may still be lower."]}, "run_times": {"this_property": ["Our DFT code, r²SCAN single point, 2 runs (16 atoms): 15 s (24 k-points) and 38 s (96 k-points) on 4 vCPUs (AMD EPYC).", "Our DFT code, r²SCAN single point with band energies (16 atoms, 24 k-points, bands at 57 k-points): 16 s on 16 vCPUs (AMD EPYC).", "Our DFT code, r²SCAN single point with band energies, 2 runs (16 atoms): 25 s (24 k-points, bands at 11 k-points) and 28 s (54 k-points, bands at 4 k-points) on 4 vCPUs (AMD EPYC).", "Our DFT code, HSE06 single point with band energies (16 atoms, 3×3×3 k-mesh, bands at 3 k-points): 2.4 min on 16 vCPUs (AMD EPYC).", "Our DFT code, r²SCAN DFPT Γ-point phonons, permittivity and Born charges with their ground state (16 atoms, 24 k-points, further k-points of its own for the field's response): 1.7 min on 16 vCPUs (AMD EPYC).", "pydefect, finite-size charge corrections, 46 runs: 2 to 3 s each on 4 vCPUs (AMD EPYC), summing to 1.9 min.", "Its runs, timed or not, include those on the perfect crystal, and any on an element, but not those behind its hull of competing phases."]}}